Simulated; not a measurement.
{"formula": "Zr4GaSn", "space_group": "P4/mcc", "property": "Mössbauer parameters", "of": {"nucleus": "119Sn"}, "method": {"name": "r²SCAN", "program": "dft", "known_error": "In our tests its isomer shifts missed 27 measured ones by 0.12 mm/s on average, and its splittings were typically a quarter off, and too large for tin(II)."}, "notes": ["The parameters are for atoms at rest. Velocities are for the γ ray of 23.87 keV. The splitting has the sign of eQVzz, for the excited level's tabulated quadrupole moment Q of −132 mb (Stone, IAEA, INDC(NDS)-0833, 2021).", "The isomer shift is against CaSnO₃ or SnO₂, from the density at the nucleus by a straight line that is fitted to the measured shifts of 27 sites. How well it ranks similar crystals hasn't been tested.", "Spin–orbit coupling is left out, which can move the gradients at and beside Sn. In our tests it moved some heavy elements' by next to nothing, and Bi's in Bi₂Se₃ by over half."], "structure": {"cell": {"a": 6.807, "c": 5.606}, "sites": [["Zr", "8m", 0.144, 0.3389, 0], ["Ga", "2a", 0, 0, 0.25], ["Sn", "2c", 0.5, 0.5, 0.25]], "relaxed_in": "r²SCAN", "starting_structure": "a calculated one from the Alexandria database"}, "values": {"sites": {"Sn": {"isomer_shift_mm_per_s": 1.74, "quadrupole_splitting_mm_per_s": -1.51, "Vzz_1e21_V_per_m2": 18.2, "asymmetry": 0, "Vzz_axis": "along c (towards a neighbouring Sn)"}}}, "ground_state": {"method": "r²SCAN", "program": "dft", "energy_above_hull_meV_per_atom": 46, "magnetic_order": "none"}, "notes_on_the_results": {"notes": ["By Löwdin's projections, Sn's valence shell holds 1.28 s and 3.14 p electrons, of which the p orbital along the axis of Vzz holds 0.85 electrons, and the two across it 1.15 each on average. These counts move charge from anions to cations, so they compare only between sites with like neighbours, and to about 0.03 electron. In our tests such counts followed large changes of a gradient, but not always those of about 10%. In a few test crystals an s electron was worth about +3.6 mm/s of shift, and a p electron −0.4."]}, "run_times": {"this_property": ["r²SCAN single point with electric field gradients (12 atoms, 700 k-points): 14 s on 16 vCPUs (AMD EPYC).", "r²SCAN single point with electric field gradients (12 atoms, 350 k-points): 22 s on 4 vCPUs (AMD EPYC).", "r²SCAN single point (12 atoms, 350 k-points): 32 s on 4 vCPUs (AMD EPYC).", "Together these used 7.3 vCPU-minutes."]}}